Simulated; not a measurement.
{"formula": "Li4ZrIrO6", "space_group": "C2", "property": "relaxed structure and formation energy", "method": {"name": "r²SCAN", "program": "Our DFT code, and our DFT code for spin–orbit coupling, in r²SCAN's locally collinear form", "known_error": "On oxides and halides in our tests, it missed measured formation enthalpies by 0.07 eV per atom and volumes by 1% on average. Its competing phases and elements may have used any of our builds. Put on one zero, their energies agreed within 0.13 meV per atom in nine of ten, but about one magnetic run in fifty ended in another state."}, "notes": ["A learned potential took the relaxation's first steps, and DFT finished it. No distortion of lower symmetry was looked for, except any that an order of spins or orbitals brings, so the crystal may be unstable against one.", "The values with spin–orbit coupling rest on a further run, with no atom moved and the spins started along c. All the others leave it out. In our tests on six compounds, our DFT code and VASP differed by 0.01 eV per atom on average in the coupling's effect on the formation energy.", "The hull is built from a list of measured and predicted phases of these elements, in the same method. Most of those were relaxed by a learned potential and then loosely by DFT, which in a few left the potential's cell as it was.", "In our tests the cohesive energies of 22 transition metals missed by 0.4 eV per atom on average, and a compound carries its elements' errors in proportion.", "A label such as Li1 counts that element's sites, in the structure's order.", "Our list of phases has no other structure of this formula, so none was compared.", "Its gap is called direct or indirect in the zone of the magnetic cell, which is twice as large as the crystal's primitive cell and folds its bands.", "The magnetic orders were compared without spin–orbit coupling, which is strong on Ir, and can change which is lowest.", "r²SCAN can choose the wrong magnetic order, or give one to a crystal that really has none."], "caution": "Some of these results are doubtful; see the notes after them.", "structure": {"cell": {"a": 5.198, "b": 8.916, "c": 5.207, "beta": 108.63}, "sites": [["Li", "2a", 0, 0, 0], ["Li", "2a", 0, 0.311, 0], ["Li", "2a", 0, 0.6787, 0], ["Li", "2b", 0, 0.1583, 0.5], ["Zr", "2b", 0, 0.4998, 0.5], ["Ir", "2b", 0, 0.8216, 0.5], ["O", "4c", 0.2444, 0.8259, 0.2697], ["O", "4c", 0.2429, 0.9813, 0.7363], ["O", "4c", 0.2429, 0.6624, 0.7517]], "relaxed_in": "r²SCAN", "before_relaxation": {"source": "a calculated one from the Open Quantum Materials Database", "space_group": "C2", "cell": {"a": 5.181, "b": 8.898, "c": 5.219, "beta": 108.84}, "sites": [["Li", "2a", 0, 0, 0], ["Li", "2a", 0, 0.3146, 0], ["Li", "2a", 0, 0.6756, 0], ["Li", "2b", 0, 0.1604, 0.5], ["Zr", "2b", 0, 0.5006, 0.5], ["Ir", "2b", 0, 0.8245, 0.5], ["O", "4c", 0.2425, 0.8274, 0.2633], ["O", "4c", 0.2433, 0.9865, 0.7421], ["O", "4c", 0.2473, 0.6654, 0.7524]]}}, "values": {"formation_energy_eV_per_atom": -2.218, "energy_above_hull_meV_per_atom": 39, "cohesive_energy_eV_per_atom": 5.23, "band_gap_eV": 0.2, "gap_is_direct": false, "least_direct_gap_eV": 0.34, "density_g_per_cm3": 5.91, "volume_Å3_per_atom": 9.53, "magnetic_order": "antiferromagnetic", "kind_of_order_is_decided_in_this_method": true, "net_moment_μB_per_formula_unit": 0.0, "formation_energy_with_spin_orbit_eV_per_atom": -2.235, "band_gap_with_spin_orbit_eV": 0.5, "dimensions_of_bonding": 3, "is_polar": true, "nearest_neighbours_Å": {"Ir–O": 2.01, "Li–O": 2.03, "Zr–O": 2.09}, "neighbours": {"Li1, Li2 and Li4": "6 O at 2.03 to 2.22 Å [LiO₆ octahedron, angles 83 to 98°]", "Li3": "6 O (2 at 2.04, 2 at 2.08 and 2 at 2.37 Å) [LiO₆ octahedron, uneven bonds, angles 84 to 100°]", "Zr": "6 O (4 at 2.09 and 2 at 2.14 Å) [ZrO₆ octahedron, angles 83 to 93°]", "Ir": "6 O (2 at 2.01, 2 at 2.04 and 2 at 2.07 Å) [IrO₆ octahedron]", "O1 and O2": "1 Ir at 2.01 to 2.04 Å, 4 Li at 2.04 to 2.37 Å and 1 Zr at 2.09 to 2.14 Å", "O3": "4 Li at 2.03 to 2.15 Å, 1 Ir at 2.07 Å and 1 Zr at 2.09 Å"}, "shortest_distances_of_other_pairs_Å": {"Li–Li": 2.77, "Zr–Ir": 2.87, "Li–Ir": 2.9, "Li–Zr": 2.96}, "lowest_mixture_of_other_formulas": [{"formula": "Li2IrO3", "space_group": "C2/m", "share_of_atoms": 0.5, "formation_energy_eV_per_atom": -1.557, "structure_is_by_analogy": true}, {"formula": "Li2ZrO3", "space_group": "C2/c", "share_of_atoms": 0.5, "formation_energy_eV_per_atom": -2.957, "structure_is_from": "the Materials Project"}], "energy_above_that_mixture_meV_per_atom": 39}, "notes_on_the_results": {"notes": ["Through their 6 O, Li1 to Li3 each share edges with 8 Li, 2 Zr and 2 Ir, and corners with 2 Li (Li–O–Li 174 to 177°), 2 Zr and 2 Ir. Through its 6 O, Li4 shares edges with 6 Li, 3 Zr and 3 Ir, and corners with 6 Li (Li–O–Li 174 to 177°). Through its 6 O, Zr shares edges with 9 Li and 3 Ir, and corners with 6 Li. Through its 6 O, Ir shares edges with 9 Li and 3 Zr, and corners with 6 Li.", "The formation energy is relative to bcc Li, ω-Zr (lower in r²SCAN than its usual form), fcc Ir and O₂ molecules.", "Without a U, the gap in r²SCAN of a compound with moments on an open d shell can be several times too narrow.", "Spin–orbit coupling takes its largest spin moment from 0.48 to 0.05 μB.", "The two runs' gaps are 0.52 eV with the coupling and 0.22 eV without it, and the gap that is given adds that change to the ground state's own. The spins' common axis was held where it started, and another may be lower in energy.", "With spin–orbit coupling, Ir's spin density can point many ways within each atom, and r²SCAN has no unique form for that. The run with it takes the locally collinear form, which follows the spin's direction at each point. The gap and Ir's spin can depend strongly on that choice, and on the code. The projected form, which is our DFT code's default and takes only the spin along one axis, tends to give narrower gaps, and the multicollinear form wider ones. None is known to be the most accurate. We haven't tested this form's energies or densities of states against another code."]}, "run_times": {"relaxation_and_ground_state": ["The learned potential PET-MAD, first guess at the structure, which DFT may not use (12 atoms): 9 s on 4 vCPUs (AMD EPYC).", "Our DFT code, r²SCAN single point, 2 runs (12 atoms): 23 s (252 k-points, light settings) and 29 s (100 k-points, spin-polarised) on 4 vCPUs (Intel Xeon).", "Our DFT code, r²SCAN single point, 16 runs (spin-polarised): from 8 s (24 atoms, 147 k-points, light settings) to 83 s (24 atoms, 450 k-points) on 16 vCPUs, summing to 5.4 min.", "Our DFT code, r²SCAN relaxation (12 atoms, 7×7×7 k-mesh, spin-polarised, 7 steps): 20 s on 16 vCPUs (AMD EPYC).", "Our DFT code, r²SCAN single point with band energies, 2 runs (24 atoms, 450 k-points, spin-polarised): 52 s (bands at 67 k-points) and 2.0 min (bands at 293 k-points) on 16 vCPUs.", "Our DFT code, r²SCAN single point with band energies (24 atoms, 60 k-points, bands at 14 k-points, spin-polarised): 2.0 min on 4 vCPUs (Intel Xeon).", "Our DFT code, r²SCAN+SOC single point with band energies (24 atoms, 60 k-points, bands at 14 k-points, with a search for the band edges over many further k-points): 3.9 min on 4 vCPUs (Intel Xeon).", "Together these used 2.8 vCPU-hours."]}}